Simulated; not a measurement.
{"formula": "InCrSe3", "space_group": "Pnma", "property": "relaxed structure and formation energy", "method": {"name": "r²SCAN+rVV10", "program": "dft"}, "notes": ["A learned potential took the relaxation's first steps, and DFT finished it. No distortion of lower symmetry was looked for, except any that an order of spins or orbitals brings, so the crystal may be unstable against one.", "The hull is built from a list of measured and predicted phases of these elements, in the same method. Most of those were relaxed by a learned potential and then loosely by DFT, which in a few left the potential's cell as it was.", "In our tests the cohesive energies of 22 transition metals missed by 0.4 eV per atom on average, and a compound carries its elements' errors in proportion.", "A label such as Se1 counts that element's sites, in the structure's order.", "The formation energy is relative to fcc In, antiferromagnetic bcc Cr and trigonal Se.", "Our list of phases has no other structure of this formula, so none was compared.", "Without a U, the gap in r²SCAN+rVV10 of a compound with moments on an open d shell can be several times too narrow.", "r²SCAN+rVV10 can choose the wrong magnetic order, or give one to a crystal that really has none."], "structure": {"cell": {"a": 10.581, "b": 3.862, "c": 12.696}, "sites": [["In", "4c", 0.2238, 0.25, 0.1985], ["Cr", "4c", 0.4099, 0.25, 0.8911], ["Se", "4c", 0.2514, 0.25, 0.4004], ["Se", "4c", 0.4359, 0.25, 0.6861], ["Se", "4c", 0.4304, 0.25, 0.0911]], "relaxed_in": "r²SCAN+rVV10", "before_relaxation": {"source": "a calculated one from the Alexandria database", "space_group": "Pnma", "cell": {"a": 10.822, "b": 3.91, "c": 12.954}, "sites": [["In", "4c", 0.2349, 0.25, 0.2057], ["Cr", "4c", 0.4067, 0.25, 0.8943], ["Se", "4c", 0.2491, 0.25, 0.4071], ["Se", "4c", 0.4239, 0.25, 0.6939], ["Se", "4c", 0.4363, 0.25, 0.0916]]}}, "values": {"formation_energy_eV_per_atom": -0.723, "energy_above_hull_meV_per_atom": 31, "cohesive_energy_eV_per_atom": 3.62, "band_gap_eV": 1.31, "gap_is_direct": false, "least_direct_gap_eV": 1.46, "density_g_per_cm3": 5.17, "volume_Å3_per_atom": 25.94, "magnetic_order": "antiferromagnetic", "kind_of_order_is_decided_in_this_method": true, "net_moment_μB_per_formula_unit": 0.0, "dimensions_of_bonding": 3, "is_polar": false, "nearest_neighbours_Å": {"Cr–Se": 2.55, "In–Se": 2.57}, "neighbours": {"In": "4 Se (2 at 2.57 and 2 at 2.58 Å) [InSe₄, with angles of 97, 98, 115 and 122°]", "Cr": "6 Se (1 at 2.55, 4 at 2.58 and 1 at 2.62 Å) [CrSe₆ octahedron, angles 82 to 97°]", "Se1": "2 Cr at 2.58 Å and 1 In at 2.58 Å", "Se2": "2 In at 2.57 Å and 1 Cr at 2.62 Å", "Se3": "3 Cr (1 at 2.55 and 2 at 2.58 Å) and 1 In at 2.58 Å"}, "shortest_distances_of_other_pairs_Å": {"In–Cr": 3.42, "In–In": 3.86, "Cr–Cr": 3.86}, "lowest_mixture_of_other_formulas": [{"formula": "Cr2Se3", "space_group": "R-3", "share_of_atoms": 0.5, "formation_energy_eV_per_atom": -0.834, "structure_is_from": "the Materials Project"}, {"formula": "In2Se3", "space_group": "I4_1/amd", "share_of_atoms": 0.5, "formation_energy_eV_per_atom": -0.674, "structure_is_by_analogy": true}], "energy_above_that_mixture_meV_per_atom": 31}, "notes_on_the_results": {"notes": ["Through its 4 Se, In shares edges with 2 Cr, and corners with 2 In (In–Se–In 97°) and 3 Cr. Through its 6 Se, Cr shares edges with 2 In and 4 Cr, and corners with 3 In.", "The band gap is indirect, from a point near k = (0, 0.07, 0) to a point near k = (0.46, 0.31, 0.5). The least direct gap lies at Γ. Here k is in the reciprocal axes of the conventional cell."], "on_the_method": {"known_error": "On compounds with a large volume per atom in our tests, it missed measured formation enthalpies by 0.06 eV per atom and volumes by 1.7% on average. Its competing phases and elements may have used any of our builds. Put on one zero, their energies agreed within 0.13 meV per atom in nine of ten, but about one magnetic run in fifty ended in another state."}}, "run_times": {"relaxation_and_ground_state": ["The learned potential PET-OMat, first guess at the structure, which DFT may not use (20 atoms): 11 s on 4 vCPUs (AMD EPYC).", "r²SCAN+rVV10 single point, 7 runs (20 atoms): from 15 s (20 k-points, light settings) to 34 s (20 k-points, spin-polarised, light settings) on 4 vCPUs (AMD EPYC), summing to 3.0 min.", "r²SCAN+rVV10 single point, 9 runs (spin-polarised): from 9 s (20 atoms, 20 k-points, light settings) to 26 s (20 atoms, 84 k-points) on 16 vCPUs (AMD EPYC), summing to 2.7 min.", "r²SCAN+rVV10 relaxation (20 atoms, 20 k-points, spin-polarised, 7 steps): 27 s on 16 vCPUs (AMD EPYC).", "r²SCAN+rVV10 single point with band energies, 4 runs (20 atoms, 84 k-points, spin-polarised): from 43 s (bands at 44 k-points) to 63 s (bands at 62 k-points) on 16 vCPUs, summing to 3.4 min.", "Together these used 1.9 vCPU-hours."]}}